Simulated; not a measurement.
{"formula": "C8H4Cu3N7", "space_group": "C2/c", "property": "refractive index and optical absorption", "method": {"name": "r²SCAN+rVV10 by independent particles, moved to HSE06's gap, without excitons, local fields, phonons or spin–orbit coupling", "program": "dft", "known_error": "In our tests on 54 crystals with direct gaps over 1.2 eV, it missed the refractive index measured below the gap by 3% on average, while Abbe numbers were about a quarter too high, and absorption near the edge was often only half the measured."}, "notes": ["Local fields, which are strong in a molecule or a molecular ion, would lower the index most along its bonds, and can halve the birefringence.", "The onsets share the error of HSE06's gap. In our tests on 80 compounds of Cu or Ag, HSE06 missed the measured gap by 0.35 eV on average, and was usually too narrow.", "Coordinates of k are in the reciprocal axes of the conventional cell.", "The remaining notes are on the crystal's structure and ground state.", "The gap in r²SCAN+rVV10 is typically 20 to 30% too narrow, by our tests."], "caution": "The crystal's structure or ground state is in some doubt; see the notes after the results.", "values": {"refractive_index_at_long_wavelengths": 2.01, "electronic_permittivity": 4.05, "refractive_index_at_589_nm": 2.1, "refractive_index_at_589_nm_by_polarisation": {"along a": 1.84, "perpendicular to the ab plane": 2.2, "along b": 2.23}, "birefringence_at_long_wavelengths": 0.329, "birefringence_at_589_nm": 0.392, "abbe_number": 14, "onset_of_direct_absorption_at_1_per_μm_eV": 3.1, "onset_above_band_gap_eV": 0.03, "onset_of_direct_absorption_at_10_per_μm_eV": 3.97, "direct_absorption_at_589_nm_per_μm": 0, "efficiency_of_an_ideal_solar_cell_0.5_μm_thick_by_direct_absorption_percent": 3.3}, "structure": {"cell": {"a": 12.019, "b": 11.785, "c": 8.58, "beta": 128.43}, "sites": [["Cu", "4e", 0, 0.0535, 0.25], ["Cu", "8f", 0.1824, 0.0973, 0.9064], ["C", "4e", 0, 0.4594, 0.25], ["C", "4e", 0, 0.5831, 0.25], ["C", "8f", 0.0729, 0.2814, 0.4211], ["C", "8f", 0.0759, 0.3986, 0.4276], ["C", "8f", 0.1495, 0.0145, 0.5367], ["N", "4e", 0, 0.2225, 0.25], ["N", "8f", 0.0688, 0.2451, 0.8232], ["N", "8f", 0.1148, 0.3519, 0.8735], ["N", "8f", 0.1767, 0.0543, 0.6827], ["H", "8f", 0.1308, 0.2317, 0.5566], ["H", "8f", 0.1372, 0.4415, 0.5699]], "relaxed_in": "r²SCAN+rVV10", "starting_structure": "a measured one from the Crystallography Open Database"}, "ground_state": {"method": "r²SCAN+rVV10", "program": "dft", "energy_above_hull_meV_per_atom": 265, "magnetic_order": "none"}, "notes_on_the_results": {"notes": ["Every transition is moved up by 1.18 eV, which makes the least direct gap 3.10 eV, as in HSE06. The band gap in HSE06 is 3.07 eV, and without phonons nothing is absorbed between the two.", "The transition across r²SCAN+rVV10's least direct gap, at a point near k = (0.13, 0, −0.44), is weak: its Kane energy 2|p|²/m is 0.03 eV, as a mean over polarisations. Several states lie at each end, and the Kane energy is summed over those at one end. The first transition at that point whose mean Kane energy is 1 eV or more lies 2.21 eV higher.", "The polarisations' onsets lie close together: their spread, from where one reaches 1 per μm to where all do, is 0.06 eV.", "Up to 10 eV, the mean ε₂, smoothed by 0.1 eV, has peaks of 0.72 at 3.3 eV, 7.0 at 5.7 eV and 2.5 at 8.0 eV.", "Sunlight (AM1.5G) offers 1.5 mA/cm² above the band gap of 3.07 eV, of which a film 500 nm thick on a mirror, with no reflection at its front, absorbs 1.3. With only the radiative loss of a perfect absorber with that gap, a film's efficiency would be 3.3%.", "The remaining notes are on the crystal's structure and ground state.", "Its volume ends 6% smaller than in the measured structure from which it began."]}, "run_times": {"this_property": ["HSE06 single point with band energies (44 atoms, 3×3×3 k-mesh, bands at 8 k-points): 51 s on 16 vCPUs (AMD EPYC).", "r²SCAN+rVV10 single point with independent-particle optics (44 atoms, 36 k-points, 18-point k-mesh for the optics, 240 bands, k·p interpolation between the k-points): 41 s on 16 vCPUs (AMD EPYC).", "r²SCAN+rVV10 single point with independent-particle optics (44 atoms, 36 k-points, 1 k-point for the optics, 59 empty bands): 30 s on 16 vCPUs (AMD EPYC).", "Together these used 33 vCPU-minutes."]}}